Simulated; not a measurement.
{"formula": "CuZnPtO4", "space_group": "Imma", "property": "lattice thermal conductivity", "of": {"temperature_K": 600}, "method": {"name": "the phonons' Boltzmann equation with three-phonon, four-phonon and isotope scattering but none by spins, and wave-like tunnelling between branches, on forces from r²SCAN", "program": "The DFT code, phono3py 4.13 and FourPhonon 1.3, with our own scripts for the force constants", "known_error": "In our test of r²SCAN near 300 K on 44 crystals that are bonded in three dimensions, it lay typically 13% above single crystals' measured values and 50% above polycrystals', and one in ten was off by a factor of 2. None of those was a metal or a magnet, or held hydrogen."}, "notes": ["The conductivity is a mean over directions, for the perfect lattice as it is at 0 K, whether or not that survives to this temperature.", "The force constants were fitted to the forces in 50 randomly displaced supercells, with Born charges found by perturbation theory with PBEsol+U, on the crystal as relaxed in that, with a U of 7 eV on Cu.", "The strongest bonds set the cubic forces' share, which says little of a loosely held atom.", "The carriers' medians are weighted by the heat that each mode carries, and that of the free path needn't be the product of the other two. These medians follow whichever modes still carry the heat, so more scattering can raise them.", "Branches are counted from the lowest at each wavevector.", "The phonons' mesh has 630 wavevectors, and a listed mode's share of the heat is that of all its equivalent wavevectors together. The modes nearest Γ also stand for the longer waves that the mesh misses, so their shares, and those of the lowest frequencies, depend on the mesh.", "Tunnelling between branches is in the conductivity, and is left out of the shares of the heat and of the medians.", "The crystal is taken as perfectly ordered, and any mixing of its elements on one kind of site, as in a solid solution, would usually lower the conductivity, and greatly if their masses differ widely.", "The heat capacity and the diffusivity too are the vibrations' alone.", "Wavevectors q are in the reciprocal axes of the conventional cell.", "The values leave out spin–orbit coupling.", "The remaining notes are on the crystal's structure and ground state.", "r²SCAN binds monovalent Cu in oxides too weakly against divalent Cu and the metal, by about 0.1 eV for each Cu atom in our test against measurement. So it makes Cu₂O unstable against CuO and Cu, though the real one is stable.", "r²SCAN can choose the wrong magnetic order, or give one to a crystal that really has none."], "caution": "The crystal's structure or ground state is in some doubt; see the notes after the results.", "values": {"conductivity_W_per_m_K": 13, "conductivity_by_axis_W_per_m_K": {"a": 11, "b": 18, "c": 9.8}, "isotopically_pure_conductivity_W_per_m_K": 13, "conductivity_in_100_nm_grains_W_per_m_K": 7.4, "conductivity_by_axis_within_one_100_nm_grain_W_per_m_K": {"a": 6.3, "b": 11, "c": 4.9}, "frequency_below_which_heat_is_carried_in_100_nm_grains_cm-1": {"50%": 80, "90%": 230}, "percent_of_heat_by_the_lowest_three_branches_in_100_nm_grains": 68, "lattice_thermal_diffusivity_mm2_per_s": 3.8, "isochoric_heat_capacity_MJ_per_m3_K": 3.46, "heat_carriers": {"median_free_path_nm": 69, "median_speed_km_per_s": 2.7, "median_lifetime_ps": 21, "percent_of_heat_capacity_that_carries_half_the_heat": 0.87}, "frequency_below_which_heat_is_carried_cm-1": {"50%": 60, "90%": 155}, "percent_of_heat_by_frequency_cm-1": {"0 to 25": 11, "25 to 50": 28, "50 to 75": 24, "75 to 100": 15, "100 to 125": 8, "125 to 150": 3, "150 to 175": 2, "175 to 200": 1, "200 to 225": 1, "225 to 250": 1, "over 250": 5}, "percent_of_heat_by_branch": {"1": 23, "2": 37, "3": 21, "4": 4, "5": 2, "6": 2, "7 to 42": 11}, "modes_that_carry_the_most_heat": [{"branch": 2, "at": "q = (1/9, 1/7, 1/5)", "equivalent_wavevectors": 8, "frequency_cm-1": 38, "speed_km_per_s": 3.1, "lifetime_ps": 82, "percent_of_heat": 3.0}, {"branch": 2, "at": "q = (0, 1/7, 0)", "equivalent_wavevectors": 2, "frequency_cm-1": 21, "speed_km_per_s": 2.7, "lifetime_ps": 230, "percent_of_heat": 2.4}, {"branch": 2, "at": "q = (1/9, 1/7, 0)", "equivalent_wavevectors": 4, "frequency_cm-1": 32, "speed_km_per_s": 3.3, "lifetime_ps": 100, "percent_of_heat": 2.4}, {"branch": 3, "at": "q = (1/9, 0, 0)", "equivalent_wavevectors": 2, "frequency_cm-1": 35, "speed_km_per_s": 5.3, "lifetime_ps": 78, "percent_of_heat": 2.3}, {"branch": 3, "at": "q = (1/9, 0, 1/5)", "equivalent_wavevectors": 4, "frequency_cm-1": 51, "speed_km_per_s": 5.0, "lifetime_ps": 40, "percent_of_heat": 2.1}, {"branch": 3, "at": "q = (1/9, 1/7, 1/5)", "equivalent_wavevectors": 8, "frequency_cm-1": 66, "speed_km_per_s": 5.1, "lifetime_ps": 20, "percent_of_heat": 1.9}, {"branch": 3, "at": "q = (0, 1/7, 0)", "equivalent_wavevectors": 2, "frequency_cm-1": 49, "speed_km_per_s": 6.1, "lifetime_ps": 37, "percent_of_heat": 1.9}, {"branch": 2, "at": "q = (0, 0, 1/5)", "equivalent_wavevectors": 2, "frequency_cm-1": 20, "speed_km_per_s": 2.6, "lifetime_ps": 210, "percent_of_heat": 1.9}], "heat_capacity_weighted_anharmonic_linewidth_percent_of_frequency": 2.0, "cubic_forces_at_classical_thermal_displacements_percent_of_harmonic": 21, "four_phonon_percent_of_heat_carrying_phonons_scattering": 10, "tunnelling_percent_of_conductivity": 3}, "structure": {"cell": {"a": 5.692, "b": 6.057, "c": 9.016}, "sites": [["Cu", "4c", 0.25, 0.25, 0.25], ["Zn", "4e", 0, 0.25, 0.6607], ["Pt", "4a", 0, 0, 0], ["O", "8h", 0, 0.0294, 0.2235], ["O", "8i", 0.2333, 0.25, 0.9818]], "relaxed_in": "r²SCAN", "starting_structure": "a calculated one from the Alexandria database"}, "ground_state": {"method": "r²SCAN", "program": "dft", "energy_above_hull_meV_per_atom": 2, "magnetic_order": "antiferromagnetic"}, "notes_on_the_results": {"notes": ["The forces are those of the antiferromagnetic state that was calculated, at 0 K. Its spins then have less symmetry than the crystal, so the fit averages the force constants over their domains, and misses the harmonic forces by 1.3%. Heat that the spins carry is left out, and so is their scattering of phonons. That scattering would lower the lattice's part, above all where the spins are disordered. In our test at 300 K, MnF₂, MnO and MnTe, and NiO and Fe₂O₃ with a U, came out at 0.7 to 1.4 times their measured conductivities, but Cr₂O₃ at 3.4 times.", "The conductivity would be 11% higher without four-phonon scattering, and 1% lower in the relaxation-time approximation.", "Our own correction for the longest sound waves, which phono3py's mesh samples poorly, gives 13% of the conductivity.", "The grains' walls are taken to scatter every phonon. The conductivity in grains includes 0.42 W/(m K) of tunnelling, which was calculated again with the walls' scattering added to the modes' widths. The values by axis within one grain include tunnelling.", "Tunnelling isn't calculated again for the mean values without four-phonon scattering and with one isotope of each element, but is held at 0.41 W/(m K).", "By the fitted force constants, the lowest optical mode at Γ is 110 cm⁻¹, with 82% of its kinetic energy on Cu and 10% on Pt; and the lowest mode of the waves that double the cell, at q = (1/2, 0, 1/2), is 61 cm⁻¹, with 59% of its kinetic energy on Pt, 15% on O, 13% on Zn and 13% on Cu. A mode can be low because its atoms are heavy, so these shares needn't show which atom is held most loosely.", "A separate calculation of its harmonic spectrum, by frozen waves, found no imaginary mode at its own wavevectors.", "The remaining notes are on the crystal's structure and ground state.", "Without a U, the gap in r²SCAN of a compound with moments on an open d shell can be several times too narrow."]}, "run_times": {"this_property": ["Drawing of randomly displaced supercells: 2 s on 4 vCPUs (AMD EPYC).", "r²SCAN single point, 54 runs (spin-polarised): from 30 s (84 atoms, 2×2×2 k-mesh) to 2.4 min (140 atoms, 12 k-points) on 16 vCPUs, summing to 59 min.", "PBEsol+U single point, 2 runs (28 atoms, 30 k-points, spin-polarised): 27 to 38 s each on 4 vCPUs (AMD EPYC).", "PBEsol+U single point (28 atoms, 147 k-points, spin-polarised): 26 s on 16 vCPUs (AMD EPYC).", "PBEsol+U search for the lowest filling of the orbitals (28 atoms, 8 k-points, spin-polarised, light settings): 48 s on 4 vCPUs (AMD EPYC).", "PBEsol+U relaxation (28 atoms, 30 k-points, spin-polarised, 6 steps): 19 s on 16 vCPUs (AMD EPYC).", "PBEsol+U single point with band energies, 2 runs (28 atoms, 147 k-points, spin-polarised): 23 s (bands at 5 k-points) and 52 s (bands at 79 k-points) on 16 vCPUs (AMD EPYC).", "PBEsol+U DFPT permittivity and Born charges with their ground state (28 atoms, 75 k-points, further k-points of its own for the field's response, spin-polarised): 1.7 min on 16 vCPUs (AMD EPYC).", "phono3py and FourPhonon, phonon Boltzmann transport with three-phonon scattering and randomly sampled four-phonon processes, after a fit of force constants to given forces (14 atoms, 630 three-phonon q-points): 3.7 min on 16 vCPUs (AMD EPYC).", "Together these used 18 vCPU-hours."]}}